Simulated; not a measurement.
{"formula": "PuTiO3Cl", "space_group": "C2/m", "property": "relaxed structure and formation energy", "method": {"name": "r²SCAN", "program": "dft", "known_error": "On compounds of Pa to Cm in our tests, with or without rVV10, it missed over 50 measured formation enthalpies by 0.07 to 0.08 eV per atom and 147 volumes by 2.2% on average."}, "notes": ["A learned potential took the relaxation's first steps, and DFT finished it. No distortion of lower symmetry was looked for, except any that an order of spins or orbitals brings, so the crystal may be unstable against one.", "The values with spin–orbit coupling rest on a further run, with no atom moved and the spins started along c. All the others leave it out. With Pa to Cm we haven't tested the coupling's effect on the formation energy against measurement, and it can differ much between functionals and between programs.", "The hull is built from a list of measured and predicted phases of these elements, in the same method. Most of those were relaxed by a learned potential and then loosely by DFT, which in a few left the potential's cell as it was.", "In our tests the cohesive energies of 22 transition metals missed by 0.4 eV per atom on average, and a compound carries its elements' errors in proportion.", "In our tests the cohesive energies of Th to Cm missed by up to 1 eV per atom.", "The density takes Pu's mass number as 244.", "A label such as O1 counts that element's sites, in the structure's order.", "Our list of phases has no other structure of this formula, so none was compared.", "A partly filled 5f shell has several states in r²SCAN, and a calculation can end in one that is up to 0.1 eV per atom above the lowest, with another gap and another ranking of the magnetic orders.", "The moments on plutonium are the spins alone, without the orbital moment, which opposes the spin and is usually as large or larger. The real moments on plutonium, and their order, may be quite different, or they may vanish. With five 5f electrons plutonium's real moment is about 1 μB at most, and with six it is zero, so a larger spin here doesn't mean a larger real moment.", "Plutonium has no stable isotope, so this crystal is radioactive.", "With spin–orbit coupling a gap in r²SCAN is usually too narrow, so it needn't be nearer the real one than the gap without.", "r²SCAN can choose the wrong magnetic order, or give one to a crystal that really has none."], "caution": "Some of these results are doubtful; see the notes after them.", "values": {"formation_energy_eV_per_atom": -3.244, "energy_above_hull_meV_per_atom": 0, "cohesive_energy_eV_per_atom": 6.2, "band_gap_eV": 0.74, "gap_is_direct": true, "least_direct_gap_eV": 0.74, "density_g_per_cm3": 6.58, "volume_Å3_per_atom": 15.8, "magnetic_order": "ferromagnetic", "kind_of_order_is_decided_in_this_method": false, "net_moment_μB_per_formula_unit": 5.0, "formation_energy_with_spin_orbit_eV_per_atom": -3.23, "band_gap_with_spin_orbit_eV": 0.57, "dimensions_of_bonding": 3, "is_polar": false, "nearest_neighbours_Å": {"Ti–O": 1.85, "Pu–O": 2.23, "Pu–Cl": 3.0}, "neighbours": {"Pu": "4 O (2 at 2.23, 1 at 2.26 and 1 at 2.58 Å) and 4 Cl (3 at 3.00 and 1 at 3.06 Å) [distorted PuO₄Cl₄ triangular dodecahedron]", "Ti": "6 O at 1.85 to 2.08 Å [TiO₆ octahedron, uneven bonds, angles 79 to 102°]", "O1": "3 Ti (2 at 2.03 and 1 at 2.08 Å) and 1 Pu at 2.58 Å", "O2": "1 Ti at 1.86 Å and 2 Pu at 2.23 Å", "O3": "2 Ti at 1.85 and 2.05 Å (101° apart) and 1 Pu at 2.26 Å", "Cl": "4 Pu (3 at 3.00 and 1 at 3.06 Å)"}, "shortest_distances_of_other_pairs_Å": {"Ti–Ti": 3.02, "Pu–Ti": 3.42, "Pu–Pu": 3.97}, "lowest_mixture_of_other_formulas": [{"formula": "Pu2Ti2O7", "space_group": "Fd-3m", "share_of_atoms": 0.611, "formation_energy_eV_per_atom": -3.484, "structure_is_by_analogy": true}, {"formula": "PuCl3", "space_group": "P6_3/m", "share_of_atoms": 0.222, "formation_energy_eV_per_atom": -2.462, "structure_is_from": "the Materials Project"}, {"formula": "TiO2", "space_group": "I4_1/amd", "share_of_atoms": 0.167, "formation_energy_eV_per_atom": -3.326, "structure_is_from": "the Materials Project"}], "energy_above_that_mixture_meV_per_atom": -13}, "structure": {"cell": {"a": 9.737, "b": 3.969, "c": 10.268, "beta": 107.2}, "sites": [["Pu", "4i", 0.2163, 0, 0.2057], ["Ti", "4i", 0.3787, 0, 0.5633], ["O", "4i", 0.1672, 0, 0.4391], ["O", "4i", 0.3518, 0, 0.7355], ["O", "4i", 0.4222, 0, 0.3801], ["Cl", "4i", 0.1119, 0, 0.9001]], "relaxed_in": "r²SCAN", "before_relaxation": {"source": "a guess, made by putting other elements into another crystal's structure, and relaxing or resizing it with learned potentials", "space_group": "C2/m", "cell": {"a": 9.848, "b": 3.945, "c": 10.214, "beta": 106.27}, "sites": [["Pu", "4i", 0.2226, 0, 0.2065], ["Ti", "4i", 0.3776, 0, 0.562], ["O", "4i", 0.1687, 0, 0.4404], ["O", "4i", 0.3491, 0, 0.7369], ["O", "4i", 0.4235, 0, 0.3801], ["Cl", "4i", 0.1111, 0, 0.9015]]}}, "notes_on_the_results": {"notes": ["Through its 4 O and 4 Cl, Pu shares edges with 5 Pu and 3 Ti, and corners with 4 Pu and 1 Ti. Through its 6 O, Ti shares edges with 3 Pu and 3 Ti, and corners with 1 Pu and 2 Ti (Ti–O–Ti 155°).", "The formation energy is relative to distorted δ-Pu (not its usual form, antiferromagnetic in r²SCAN, unlike the real metal), ω-Ti (lower in r²SCAN than its usual form), O₂ molecules and Cl₂ molecules.", "The TiO₂ in the mixture lies 14 meV per atom below its usual form, which is in space group P4_2/mnm (COD 9001681).", "The relaxed crystal is itself among the listed phases, one built by analogy with a form of LuTiO₃Cl.", "The magnetic order is undecided, since the lowest states are too close to rank with confidence.", "The band gap is direct, at the zone-boundary point k = (1, 0, −0.5). Both edges of the gap belong to the majority spin. The valence bands are as high at the zone-boundary point k = (1, 0, 0), to within 0.01 eV. r²SCAN puts the filled 5f levels of plutonium too high and the empty ones too low, so the real gap may be much wider than r²SCAN's, as it was by 1.5 to 2 eV in our tests of three dioxides. Here k is in the reciprocal axes of the conventional cell.", "Spin–orbit coupling changes the gap by at most a third, and on average narrows the direct gaps by under a third of the least one, so the bands are taken not to be inverted by it."]}, "run_times": {"relaxation_and_ground_state": ["The learned potential PET-OMat, first guess at the structure, which DFT may not use (12 atoms): 10 s on 4 vCPUs (AMD EPYC).", "r²SCAN single point, 5 runs (12 atoms, spin-polarised): from 68 s (48 k-points) to 2.0 min (80 k-points, light settings) on 4 vCPUs (Intel Xeon), summing to 7.2 min.", "r²SCAN single point, 15 runs (spin-polarised): from 10 s (24 atoms, 40 k-points, light settings) to 3.6 min (24 atoms, 120 k-points) on 16 vCPUs, summing to 16 min.", "r²SCAN relaxation, 5 runs (spin-polarised): from 63 s (12 atoms, 120 k-points, 8 steps) to 9.7 min (24 atoms, 54 k-points, 6 steps) on 16 vCPUs, summing to 21 min.", "r²SCAN single point with band energies, 3 runs (12 atoms, spin-polarised): from 26 s (100 k-points, bands at 16 k-points) to 55 s (200 k-points, bands at 49 k-points) on 16 vCPUs, summing to 1.9 min.", "r²SCAN+SOC single point with band energies, 2 runs (12 atoms, 100 k-points): 2.7 min (bands at 16 k-points) and 7.2 min (with a search for the band edges over many further k-points) on 16 vCPUs (Intel Xeon).", "Together these used 14 vCPU-hours."]}}